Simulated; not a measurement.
{"formula": "Sb2S3", "space_group": "C2/m", "property": "point defect", "of": {"defect": "Mn on Sb's site", "site": ["Sb", "4i", 0.1284, 0, 0.4894]}, "method": {"name": "HSE06 supercell at one k-point, with the atoms held where r²SCAN+rVV10 left them after a search in PBEsol, and corrected for its size", "program": "VASP 6.6.1, with our DFT code for the band gap and the permittivities, and pydefect 0.10.1 for the correction", "known_error": "Twelve levels of V to Ni in five semiconductors, none an oxide or halide, lay 0.2 eV too near the valence band on average and up to 0.75."}, "notes": ["Charges from +4 to −4 were calculated, in a supercell of 50 atoms whose images lie 11.2 Å apart. There, at one mean-value k-point, away from Γ, VASP relaxed 54 defect structures with PBEsol, and then, with r²SCAN+rVV10, the best at each charge that the defect held. A relaxation stops, often at its first step in the second functional, once it is predicted to gain under 4 meV more in the first or 8 meV in the second, and that gain is counted. One that runs out of steps may have up to 50 meV left. The size correction (after Kumagai and Oba) uses a static permittivity of 9 to 70 by axis. Of two sites it is on the one that is lowest at a charge of +4, by 0.65 eV in PBEsol. Its other charges were started only there, and on another site its levels may differ.", "Where Mn has a partly filled d or f shell, its levels are less sure, since its structures and spins come from semilocal functionals, and a hybrid too can misplace such a shell.", "Only the nearest neighbours are listed, so longer bonds may be left out.", "The remaining notes are on the crystal's structure and ground state.", "The gap in r²SCAN+rVV10 is typically 20 to 30% too narrow, by our tests."], "caution": "Some of these results are doubtful; see the notes after them.", "values": {"host_band_gap_eV": 1.61, "stable_charges": [0, -1], "transition_levels": [{"charges": "0/-1", "above_valence_band_eV": 0.25, "below_conduction_band_eV": 1.36}]}, "structure": {"cell": {"a": 13.762, "b": 3.805, "c": 11.176, "beta": 80.95}, "sites": [["Sb", "4i", 0.1284, 0, 0.4894], ["Sb", "4i", 0.2847, 0, 0.8319], ["S", "4i", 0.1342, 0, 1.0729], ["S", "4i", 0.2925, 0, 0.3682], ["S", "4i", 0.4263, 0, 0.6556]], "relaxed_in": "r²SCAN+rVV10", "starting_structure": "a guess, made by putting other elements into a known structure and scaling its cell"}, "ground_state": {"method": "r²SCAN+rVV10", "program": "our DFT code", "energy_above_hull_meV_per_atom": 50, "magnetic_order": "none"}, "notes_on_the_results": {"notes": ["VASP then ran HSE06 on seven of the defect's structures and on the perfect cell, with the atoms held. Those are the states that were stable in r²SCAN or might become so, with any other spin that lay lowest in PBEsol but that neither of the two could hold, and the hybrid hasn't tested any other charge. The valence-band top is the perfect cell's highest level, moved by r²SCAN's step from its k-point to the true top, and the gap of 1.6 eV is HSE06's by our DFT code. These values leave out spin–orbit coupling, which narrows the ground state's gap by 0.04 eV.", "As the Fermi level rises through the gap, the defect's charge goes from 0 to −1. (0/−1) lies 0.25 eV above the valence-band top and 1.36 eV below the conduction-band bottom. No positive state was found to be stable in the gap (though the crossing (+1/0) lies only 0.14 eV inside the valence band).", "Counting from the valence-band top, the study from r²SCAN+rVV10's energies, in the same gap, has (+1/0) at 0.23 eV; (0/−1) at 0.61 eV.", "At a charge of 0, with four unpaired electrons and 90% of the atoms' spin on one Mn, it has 5 S at 2.40 to 2.43 Å, where Sb had 5 S at 2.44 to 2.81 Å, and lies 0.4 Å off the site. At a charge of −1, with five unpaired electrons and 97% of the atoms' spin on one Mn, it has 5 S at 2.39 to 2.58 Å, where Sb had 5 S at 2.44 to 2.81 Å, and lies 0.5 Å off the site.", "In HSE06 some of the charge is in a band at a charge of +2 and −2, so those are left out.", "At a charge of +1, HSE06 leaves a force of 0.9 eV/Å, net of any in the perfect cell, on an atom of a localised state that misses being stable by 0.14 eV, so that state might gain up to some tenths of an eV by relaxing.", "The remaining notes are on the crystal's structure and ground state.", "The crystal's relaxation moved far from the starting structure.", "Started from a learned potential's guess instead, DFT relaxes the crystal into another form, with space group C2/m and 26.08 Å³ per atom, which is 12 meV per atom lower.", "The crystal lies 50 meV per atom above another structure of this formula, one from the Materials Project in space group Pnma."]}, "run_times": {"this_property": ["Our DFT code, r²SCAN single point, 2 runs (10 atoms): 7 s (36 k-points) and 14 s (144 k-points) on 4 vCPUs (AMD EPYC).", "Our DFT code, r²SCAN single point with band energies (10 atoms, 36 k-points, bands at 98 k-points): 6 s on 16 vCPUs (AMD EPYC).", "Our DFT code, r²SCAN single point with band energies, 2 runs (10 atoms, 36 k-points): 9 s (bands at 15 k-points) and 12 s (bands at 31 k-points) on 4 vCPUs (AMD EPYC).", "Our DFT code, HSE06 single point with band energies (10 atoms, 60 k-points, bands at 3 k-points): 2.5 min on 16 vCPUs (AMD EPYC).", "Our DFT code, r²SCAN single point with band energies (10 atoms, 96 k-points, bands at 4 k-points): 12 s on 4 vCPUs (Intel Xeon).", "Our DFT code, r²SCAN DFPT Γ-point phonons, permittivity and Born charges with their ground state (10 atoms, 96 k-points, further k-points of its own for the field's response): 47 s on 16 vCPUs (AMD EPYC).", "Our DFT code, r²SCAN DFPT Γ-point phonons with their ground state (10 atoms, 405 k-points): 82 s on 16 vCPUs (AMD EPYC).", "pydefect, finite-size charge corrections, 68 runs: 2 to 4 s each on 4 vCPUs, summing to 2.7 min.", "Its runs, timed or not, include those on the perfect crystal, and the semilocal search for the defect's structures."]}}